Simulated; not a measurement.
{"formula": "La2PtCu3Sn4", "space_group": "P-4m2", "property": "Mössbauer parameters", "of": {"nucleus": "119Sn"}, "method": {"name": "r²SCAN", "program": "dft", "known_error": "In our tests its isomer shifts missed 27 measured ones by 0.12 mm/s on average, and its splittings were typically a quarter off, and too large for tin(II)."}, "notes": ["The parameters are for atoms at rest. Velocities are for the γ ray of 23.87 keV. The splitting has the sign of eQVzz, for the excited level's tabulated quadrupole moment Q of −132 mb (Stone, IAEA, INDC(NDS)-0833, 2021). A site's number counts its element's sites in the structure's order.", "The isomer shift is against CaSnO₃ or SnO₂, from the density at the nucleus by a straight line that is fitted to the measured shifts of 27 sites. How well it ranks similar crystals hasn't been tested.", "Spin–orbit coupling is left out, which can move the gradients at and beside Pt and Sn. In our tests it moved some heavy elements' by next to nothing, and Bi's in Bi₂Se₃ by over half."], "values": {"sites": {"Sn1": {"isomer_shift_mm_per_s": 1.94, "quadrupole_splitting_mm_per_s": 1.44, "Vzz_1e21_V_per_m2": -17.4, "asymmetry": 0, "Vzz_axis": "along c"}, "Sn2": {"isomer_shift_mm_per_s": 1.97, "quadrupole_splitting_mm_per_s": 1.42, "Vzz_1e21_V_per_m2": -17.1, "asymmetry": 0, "Vzz_axis": "along c"}, "Sn3": {"isomer_shift_mm_per_s": 1.65, "quadrupole_splitting_mm_per_s": 0.23, "Vzz_1e21_V_per_m2": -2.72, "asymmetry": 0.0, "Vzz_axis": "at right angles to c"}}, "mean_isomer_shift_mm_per_s": 1.81}, "structure": {"cell": {"a": 4.554, "c": 10.535}, "sites": [["La", "2g", 0, 0.5, 0.2402], ["Pt", "1a", 0, 0, 0], ["Cu", "1b", 0.5, 0.5, 0], ["Cu", "2g", 0, 0.5, 0.6296], ["Sn", "1c", 0.5, 0.5, 0.5], ["Sn", "1d", 0, 0, 0.5], ["Sn", "2g", 0, 0.5, 0.8713]], "relaxed_in": "r²SCAN", "starting_structure": "a calculated one from the Alexandria database"}, "ground_state": {"method": "r²SCAN", "program": "dft", "energy_above_hull_meV_per_atom": 32, "magnetic_order": "none"}, "notes_on_the_results": {"notes": ["By Löwdin's projections, Sn1's valence shell holds 1.47 s and 2.99 p electrons, of which the p orbital along the axis of Vzz holds 1.17 electrons, and the two across it 0.91 each on average; Sn2's valence shell holds 1.48 s and 2.97 p electrons, of which the p orbital along the axis of Vzz holds 1.16 electrons, and the two across it 0.90 each on average; Sn3's valence shell holds 1.41 s and 3.14 p electrons, of which the p orbital along the axis of Vzz holds 1.03 electrons, and the two across it 1.05 each on average. These counts move charge from anions to cations, so they compare only between sites with like neighbours, and to about 0.03 electron. In our tests such counts followed large changes of a gradient, but not always those of about 10%. In a few test crystals an s electron was worth about +3.6 mm/s of shift, and a p electron −0.4."]}, "run_times": {"this_property": ["r²SCAN single point with electric field gradients (10 atoms, 1,800 k-points): 32 s on 16 vCPUs (AMD EPYC).", "r²SCAN single point with electric field gradients (10 atoms, 800 k-points): 63 s on 4 vCPUs (AMD EPYC).", "r²SCAN single point (10 atoms, 384 k-points): 52 s on 4 vCPUs (AMD EPYC).", "Together these used 16 vCPU-minutes."]}}